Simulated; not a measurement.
{"film": "amorphous In–Zn oxide (In:Zn = 2:1)", "defect": "one added H", "method": "Plane-wave PAW DFT in VASP 6.6.1, with the potentials In_d, Ga_d_GW, Zn, O and H, at 450 eV, in a periodic amorphous cell of about 72 metal atoms, made self-consistent at the one k-point (¼, ¼, ¼). Each run begins with a rough one in PBEsol, which in a charged cell gives a BRMIX warning, as it starts from neutral atoms. Every run is a single point at a structure that r²SCAN relaxed in our DFT code, in a cell that a learned potential had quenched. A defect's structure is a minimum from a search about one site. It needn't be the lowest there, nor its charge the stable one. The cell has one defect for about 100 O, and a uniform background cancels any charge. Its O are matched to the perfect film's by the least movement, which also names any vacant site, and a distance from the defect is from the nearest of that site and its H. r²SCAN and LAK are meta-GGAs, and HSE06 is a screened hybrid. A shift is a core electron's binding energy, as XPS sees it, less its element's mean in the perfect cell. An initial-state shift has no hole, and is that of the depth of r²SCAN's 1s level, for the metals too. A shift with the hole comes from the cost in total energy of taking an electron from one atom's O 1s, In 3d, Ga 2p or Zn 2p shell and out of the cell, while the valence electrons relax, without spin, and the atoms and the other core electrons are held. That cost less the 1s level's depth is set against its mean over eight O, or two atoms of that metal, drawn at random from the perfect cell, and the difference is added to the initial-state shift. A defect's cell is aligned with the perfect one on the levels of the half of the atoms that lie furthest from the defect. The atoms described are any hydroxyl's O, the nearest metal to any H on metal and, where electrons are trapped, the nearby metal or pair of metals whose spheres gain most s electrons in r²SCAN. Beside an H, those must also match the metals that hold the electrons in our DFT code. If that leaves no O or no metal, the most changed one is added, which is that within 4 Å whose 1s level the defect moves most, up or down. In, Ga and Zn count as bonded to O within 2.65, 2.35 and 2.5 Å, and to H within 2.45, 2.2 and 2.25, and H to O within 1.3.", "film's_making": "The film is modelled by 8 cubic, periodic and stoichiometric cells of 168 atoms, with no surface and no hydrogen of their own. A learned potential cooled each from a melt, at 30 K/ps from 1,900 to 700 K, at no pressure. Most compositions were cooled more slowly, but those like this one then tend to crystallise. r²SCAN relaxed the cells to zero pressure, though a cube keeps a shear stress of about 1 GPa, and aged them: it put a vacancy (neutral, and +2) or a proton at each O, or a hydride beside each metal atom, relaxed, undid that and relaxed again, and kept any form that was over 0.04 eV lower with no O–O or metal–metal bond. A wider search can still find lower ones. A sputtered or ALD film isn't made so, and its structure may differ.", "known_errors": "An initial-state shift can have the wrong sign beside a defect: in our first 450 or so defects, r²SCAN's hole added 0.4 to 1.0 eV at a hydroxyl, and took 0.3 to 1.0 eV from a metal with trapped electrons, 0.2 ± 0.1 from a hydride's metal and 0.1 ± 0.2 from an O beside a vacancy. Beside a charged defect that was alone, with no free carriers, the shifts would be roughly 0.2 eV higher for each positive charge and lower for each negative one, which can be 100% of them, and that isn't added. The few drawn atoms leave the zero of the shifts with a hole unsure by about 0.04 eV, or 8% of a shift of 0.5 eV. In five defects' cells, a cutoff of 600 eV or four k-points moved r²SCAN's shifts by at most 0.01 eV, or 2% of their mean size. Between gases, such shifts were within about 5% of those of PySCF with all electrons, though each metal had only two or three gases. No larger cell was tried, and no second code has repeated a film.", "lab_check": "Against hydroxyls' measured O 1s shifts in eight crystalline hydroxides and oxyhydroxides, r²SCAN's were 14% (0.16 eV) off on average, mostly too small, which passes our bar of 25%. LAK's and HSE06's were 12% off. In amorphous InGaZnO₄, ZnGa₂O₄ and ZnAl₂O₄, seven separations of O 1s from a metal's line, less the same in that metal's own oxide, were 92% (0.23 eV) off in r²SCAN, which misses that bar, though the sources themselves scatter by 0.1 to 0.3 eV. The shifts of metal–metal bonds in GaSe and InSe had the right sign and were 33% too small, but are too few for a test. No shift at a vacancy or a hydride was checked.", "series": "XPS shifts: added H atoms in amorphous In–Zn oxide (In:Zn = 2:1)", "cell": {"name": "cell 8, site 73", "atoms_with_no_defect": "In48 Zn24 O96", "side_Å": 13.08, "film's_density_g/cm³": 6.48}, "charge": "−1", "hydrogen_is": "H on metal", "atoms_within_4_Å_of_the_defect_or_described_below,_by_their_numbers_in_this_cell,_xyz_in_Å": "H 168: 0.00 0.00 0.00; Zn 54: -1.89 0.26 -0.47; In 45: 0.45 1.20 1.51; Zn 58: 1.71 -0.52 -0.95; Zn 55: -0.53 -2.05 -0.95; O 82: -1.66 1.54 0.98; O 149: 2.39 0.55 0.65; O 73: 1.22 -2.25 -0.13; O 115: -1.97 -1.65 0.43; O 108: -1.28 -0.71 -2.16; O 100: 1.44 1.05 -2.12; O 143: 0.76 2.89 0.25; O 159: -0.18 -0.12 3.09; Zn 62: -1.49 -1.43 2.36; In 11: -0.38 0.99 -3.15; O 118: -1.70 2.16 -2.00; In 19: 2.56 2.25 -0.76; In 2: -1.23 3.38 -0.43; Zn 64: 1.00 -3.19 1.64; O 153: -3.79 0.07 -1.20; O 107: 2.90 -1.26 -2.44", "about_this_form": ["In r²SCAN this form's highest filled level lies over the conduction edge or within 0.3 eV of it, so in a larger cell the band may take its electrons.", "This form came from a search for H on metal, which usually isn't the lowest at this charge: in r²SCAN a hydroxyl beside a metal–metal bond is often lower."], "atoms": [{"line": "O 1s of atom 82", "is": "the most changed O within 4 Å", "neighbours_(and_how_many_O_each_metal_has)": "Zn at 1.95 Å (5 O), In at 2.10 Å (6 O), In at 2.20 Å (5 O), In at 2.36 Å (6 O)", "from_the_defect_Å": 2.47, "in_the_perfect_film": "Zn at 1.91 Å (5 O), In at 2.16 Å (6 O), In at 2.19 Å (6 O), In at 2.37 Å (6 O)", "moved_from_there_Å": 0.19, "initial-state_shift_in_r²SCAN_eV": -0.35, "of_which_the_change_from_the_perfect_film_eV": -0.32, "shift_with_the_hole_eV": {"r²SCAN": -0.51, "LAK": -0.53, "HSE06": -0.53}}, {"line": "Zn 2p of atom 54", "is": "the nearest metal to an H on metal", "neighbours": "O at 1.95, 2.04, 2.05, 2.11 and 2.45 Å; H at 1.97 Å; nearest metal Zn at 2.72 Å", "from_the_defect_Å": 1.97, "in_the_perfect_film": "O at 1.91, 2.01, 2.01, 2.10 and 2.36 Å; nearest metal Zn at 2.82 Å", "moved_from_there_Å": 0.15, "initial-state_shift_in_r²SCAN_eV": -0.09, "of_which_the_change_from_the_perfect_film_eV": -0.1, "shift_with_the_hole_eV": {"r²SCAN": -0.24, "LAK": -0.24, "HSE06": -0.27}}], "other_atoms_within_4_Å": {"columns": "the atom (and its neighbours), its distance from the defect in Å, its initial-state shift in r²SCAN, and the change in that from the perfect film, in eV", "rows": ["In 45 (5 O and 1 H, was 6 O) 1.98 -0.07 -0.09", "Zn 58 (4 O and 1 H, was 4 O) 2.03 0.09 -0.05", "Zn 55 (4 O) 2.32 0.40 -0.01", "O 149 (In3Zn) 2.54 0.00 -0.21", "O 73 (InZn3) 2.56 -0.18 -0.09", "O 115 (InZn3) 2.60 -0.02 -0.08", "O 108 (In2Zn2) 2.61 -0.29 -0.14", "O 100 (In2Zn) 2.77 -0.70 -0.05", "O 143 (In4) 3.00 -0.60 -0.12", "O 159 (In3Zn) 3.10 0.46 0.01", "Zn 62 (4 O) 3.14 0.17 0.02", "In 11 (6 O) 3.32 -0.29 0.06", "O 118 (In3Zn) 3.40 -0.09 -0.03", "In 19 (6 O) 3.49 -0.38 -0.03", "In 2 (6 O) 3.63 -0.78 -0.11", "Zn 64 (4 O) 3.72 -0.49 0.06", "O 153 (In2Zn2) 3.97 -0.12 -0.06", "O 107 (In2Zn2) 4.00 0.12 -0.05"]}, "initial-state_shifts_in_r²SCAN_of_the_cell's_96_O": {"mean_change_from_the_perfect_film_of_the_11_within_4_Å_eV": -0.1, "greatest_eV": {"here": 0.76, "at_the_same_sites_in_the_perfect_film": 0.82}, "number_over_+0.8_eV": {"here": 0, "at_the_same_sites_in_the_perfect_film": 1}}, "rough_addition_to_the_shifts_beside_the_defect_if_it_were_alone,_with_no_background_or_free_carriers,_as_a_point_charge_in_the_film's_calculated_static_permittivity_eV": -0.18, "mean_seconds_for_one_hole_on_16_vCPUs,_with_the_last_two_starting_from_r²SCAN's_orbitals": {"the start in PBEsol": 187, "r²SCAN": 432, "LAK": 414, "HSE06": 2022}, "run_times": ["r²SCAN ground state, with core levels and field gradients, in VASP, 2 runs (168 to 169 atoms): 753 to 1,350 s each on 16 vCPUs (AMD EPYC, Intel Xeon).", "single points with a core hole in r²SCAN, then LAK, then HSE06, in VASP, 2 runs (169 atoms): 2,518 to 3,596 s each on 16 vCPUs (Intel Xeon).", "LAK ground state, with core levels and field gradients, in VASP (169 atoms): 548 s on 16 vCPUs (Intel Xeon).", "HSE06 ground state, with core levels and field gradients, in VASP (169 atoms): 2,666 s on 16 vCPUs (AMD EPYC)."]}